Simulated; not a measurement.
{"step": "CH2CCH* → CH2C* + CH*", "face": "CsCl-type RuSi(110)", "about": "Part of a network of reactions for the thermal atomic layer deposition of RuSi on itself. The slab was cut from the crystal at rev-vdW-DF2's lattice (a = 2.931 Å), and is 6.3 Å thick, with its lowest 50% of atoms held and Ru and Si outermost. In rev-vdW-DF2 it had the lowest surface energy of 8 endings of 5 low-index faces that aren't polar, each in its smallest cell, at chemical potentials midway between those of the film's equilibria with its two neighbouring solids. In rev-vdW-DF2's tests of this slab with Cl, CO and an adatom, a finer k-mesh than the energies' moved an energy of adsorption by up to 0.03 eV (1.5%), a wider cell (where the site was the same) by 0.02 eV (1.1%), and more held layers by 0.04 eV (2.2%), where the percentages are of those energies' mean size. The film is taken to be this form of the crystal, though it may grow in another, or be amorphous.", "method": "Plane-wave PAW DFT in our DFT code. rev-vdW-DF2 made the structures and vibrations, from starts that learned potentials proposed, and r²SCAN+rVV10, optB88-vdW and RPBE are single points on those structures. optB88-vdW is close kin to rev-vdW-DF2, so their agreement shows little, and RPBE has no dispersion, so it binds large fragments too weakly. A star marks what is adsorbed. Each fragment is alone in its cell on a clean face, where a film that grows is crowded and rough. Energies are electronic, with no zero-point energy unless they say so. The slab is Ru32Si32, with its lowest 32 atoms held, in a cell of 0.97 nm² by 22.5 Å, with a dipole correction. Its k-mesh is 2×2 shifted for structures and 3×3 for energies, which are extrapolated from a Gaussian smearing of 0.2 eV. Each energy had a search for lower electronic states. rev-vdW-DF2's also tested for a magnet, and the other methods have spin only where it found one. Wavenumbers are with the slab held still, so by the reduced mass the stretch of a bond to one of its atoms is too low, by up to about half where that atom is much the lighter. Reactants and products are each at their lowest found, and apart, from runs that aren't among those timed here. Atoms count as bonded within 1.22 times the sum of their covalent radii plus 0.1 Å, and hollows of different stacking aren't told apart.", "search": "The learned potential PET-MAD began 18 scans and 40 guesses with the bonds half made, and refined the lowest, which it also tried at 24 other places. Another learned potential climbed from 32 copies of the lowest tops. DFT tried 1 of the lowest paths, and a lower one may exist. Moves between sites and conformers are taken to be faster than the step. One calculator jumped between all these structures, which is the likely cause of any warning on its trajectory's energy.", "known_errors": ["Against 15 barriers of small molecules on Ru, Rh, Ir and NiAl, derived from measurements (three are those of functionals that match molecular beams, one of them RPBE), the mean absolute error was 0.41 eV (46% of the mean size) in rev-vdW-DF2, 0.50 (55%) in r²SCAN+rVV10, 0.35 (39%) in optB88-vdW and 0.16 (18%) in RPBE. On average rev-vdW-DF2 put the 7 from the gas 0.56 eV (77%) too low, the 5 splittings on the surface 0.29 eV (31%) too low and the 3 recombinations 0.28 eV (22%) too high. In rev-vdW-DF2, 29 differences between them of over 0.2 eV (0.87 on average) were 58% off, and 86% had the right sign. So rev-vdW-DF2 missed our pass mark (0.2 eV and 25%, with differences under 50% off and 85% right in sign). RPBE met it. Trends between faces are barely tested. No measured case had a halogen, a precursor or a large ligand, or was on Mo or a silicide.", "A random 162 steps were searched again on PET-MAD alone, about three times as hard and from another seed. In rev-vdW-DF2 its top was over 0.1 eV lower (about 14% of a typical barrier) in 24, and that much higher in 11. Only 10 of the lower ones were converged saddles that lead to the products, and those were at most 0.5 eV lower.", "As a test of the program alone, VASP made r²SCAN+rVV10 single points on the same structures for 1099 steps of smaller fragments without spin. Its barriers differed from our DFT code's by a mean 0.004 eV (0.6% of their mean size), and by at most 0.03."], "outcome": "The top is a saddle that was converged on DFT's forces, with a negative curvature along its mode. DFT relaxations from its two sides gave the structures before and after it. Those could stop at 0.05 eV/Å, so either may be a shelf and no true minimum.", "top_above_the_reactants_eV": {"rev-vdW-DF2": 0.88, "r²SCAN+rVV10": 0.92, "optB88-vdW": 0.92, "RPBE": 0.95, "range": "0.07 eV, 8% of their mean size (0.04 eV without RPBE)"}, "reaction_energy_eV": {"rev-vdW-DF2": 0.01, "r²SCAN+rVV10": 0.0, "optB88-vdW": 0.04, "RPBE": 0.13, "range": "0.13 eV, of values near zero (0.04 eV without RPBE)", "signs": "too near zero to tell"}, "rates": {"about": "By transition-state theory, at kT/h over the highest in free energy of the top and the two sides, with no tunnelling, diffusion or count of equivalent paths. Where two fragments meet, a constant is per site, and is to be multiplied by both coverages. The adsorbate's atoms vibrate harmonically on a rigid slab, with imaginary modes and those under 50 cm⁻¹ raised to that, which understates the entropy of what is loosely bound.", "°C": [200, 300, 400], "forward": {"rev-vdW-DF2_zero_point_change_to_the_top_eV": -0.06, "rev-vdW-DF2_prefactor_over_the_top_at_300_°C_per_s": "1.1e+13", "log10_rate_constant_per_s": {"rev-vdW-DF2": [4.2, 5.8, 6.9], "r²SCAN+rVV10": [3.8, 5.5, 6.7], "optB88-vdW": [3.8, 5.5, 6.6], "RPBE": [3.5, 5.2, 6.4], "range": [0.7, 0.6, 0.5], "range_without_RPBE": [0.4, 0.3, 0.3]}}, "backward": {"rev-vdW-DF2_zero_point_change_to_the_top_eV": -0.01, "rev-vdW-DF2_prefactor_over_the_top_at_300_°C_per_s": "8.2e+12", "log10_rate_constant_per_s": {"rev-vdW-DF2": [3.7, 5.3, 6.5], "r²SCAN+rVV10": [3.3, 5.0, 6.2], "optB88-vdW": [3.6, 5.3, 6.4], "RPBE": [4.3, 5.8, 6.9], "range": [1.0, 0.8, 0.7], "range_without_RPBE": [0.4, 0.3, 0.3]}}}, "in_rev-vdW-DF2": {"apart": {"CH2CCH*": "C to 1 Ru and 1 Si (×2); C to 1 Ru", "CH*": "C to 2 Ru and 1 Si", "CH2C*": "C to 2 Ru and 1 Si; C to 1 Ru"}, "along_the_path": {"before": {"eV_against_the_top_on_the_structures_mesh": -0.85, "parting_C1–C3_Å": 1.43, "bonded": "C to 1 Ru and 1 Si (×2); C to 1 Ru"}, "top": {"eV_against_the_top_on_the_structures_mesh": 0.0, "parting_C1–C3_Å": 1.91, "bonded": "C to 1 Ru and 1 Si; C to 2 Ru and 1 Si; C to 1 Ru"}, "after": {"eV_against_the_top_on_the_structures_mesh": -0.97, "parting_C1–C3_Å": 2.84, "bonded": "C to 2 Ru and 1 Si (×2); C to 1 Ru"}}, "at_the_top": {"bonds_to_the_slab_Å": {"C1–Si(s)": [1.84], "C1–Ru(s)": [2.05], "C3–Si(s)": [1.85], "C3–Ru(s)": [2.09, 2.38], "C4–Ru(s)": [2.31]}, "own_bonds_Å": {"C1–H2": 1.09, "C1–C3": 1.91, "C3–C4": 1.42, "C4–H5": 1.09, "C4–H6": 1.1}, "bader_charge_e": -1.83, "bader_charges_e": {"C1": -0.98, "H2": 0.08, "C3": -0.9, "C4": -0.12, "H5": 0.04, "H6": 0.04}, "work_function_eV": {"clean": 5.14, "with_it": 4.76}, "d_band_centre_of_the_bonded_atoms_when_clean_eV": -1.33, "largest_move_of_a_slab_atom_Å": 0.31, "wavenumbers_cm-1": "494i 201 218 339 440 529 577 626 695 701 875 917 1028 1228 1428 2999 3069 3078", "structure_Å": "C1 0.00 0.00 1.24; H2 0.00 -0.30 2.29; C3 1.10 1.55 1.13; C4 2.09 2.00 2.04; H5 2.66 1.26 2.63; H6 1.97 2.97 2.54; Si(s) -1.42 0.26 0.09; Ru(s) 1.51 -0.04 -0.16; Si(s) 0.17 2.66 -0.02; Ru(s) 2.99 2.38 -0.05"}}, "run_times": ["a search for a fragment's poses with the learned potential PET-MAD (70 atoms): 256 s on 16 vCPUs (AMD EPYC).", "a search for a step's saddles with the learned potential PET-MAD (70 atoms): 278 s on 16 vCPUs (AMD EPYC).", "rev-vdW-DF2 search for a saddle and its ends in our DFT code, with the learned potential PET-MAD choosing the steps (70 atoms): 1,734 s on 16 vCPUs (Intel Xeon).", "rev-vdW-DF2 relaxation of a slab in our DFT code (64 atoms): 22 s on 16 vCPUs (AMD EPYC).", "rev-vdW-DF2 single point on a slab in our DFT code, with a search for lower electronic states, 3 runs (64 to 70 atoms): 13 to 225 s each on 16 vCPUs (AMD EPYC).", "r²SCAN+rVV10 single point on a slab in our DFT code, with a search for lower electronic states, 2 runs (64 to 70 atoms): 57 to 382 s each on 16 vCPUs (AMD EPYC, Intel Xeon).", "optB88-vdW single point on a slab in our DFT code, with a search for lower electronic states, 2 runs (64 to 70 atoms): 25 to 43 s each on 16 vCPUs (AMD EPYC, Intel Xeon).", "RPBE single point on a slab in our DFT code, with a search for lower electronic states, 2 runs (64 to 70 atoms): 15 to 22 s each on 16 vCPUs (AMD EPYC).", "searches for saddles and their ends with a learned potential, and not DFT (70 atoms): 6 s on one shared H100.", "rev-vdW-DF2 force constants of an adsorbate by finite differences in our DFT code (70 atoms): 307 s on 16 vCPUs (AMD EPYC)."]}